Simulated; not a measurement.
{"material": "amorphous SiO₂/largely crystalline HfO₂ with an oxide layer of 50% B and 50% Ca", "family": "dipole layers between amorphous silica and largely crystalline hafnia", "design": {"dopant": "Ca", "codopant": "B", "share": 50}, "added_cations_1e14_per_cm2": {"B": 3.63, "Ca": 3.63}, "method": "Learned potentials made this structure. NEP89 quenched the two films, and PET-MAD relaxed them, and then, with every mass set to 25 u, melted the middle of the stack at 5000 K, held it at 3200 K for 4.5 ps, cooled it to 1400 K in 9 ps and then to 100 K, and relaxed it. r²SCAN at 500 eV (PAW, Γ point, dipole correction) then relaxed it for up to 12 steps, towards 0.12 eV/Å. Atoms tagged 0 stayed where the potentials put them, and those tagged 2 moved as one body. The undoped stacks' and crystalline oxides' values were calculated beforehand in the DFT code, with the same PAW files. A threshold shift is the vacuum step of a blank, which is the same stack with a layer of HfO₂, less this stack's.", "check_against_measurements": "This method missed its check: for six elements, differences between mean shifts were 0.32 V off, where 0.25 was allowed and predicting no change gives 0.44. That supports a large change's direction, and not its size. The other quantities are unchecked. No measured shift was compared for B. No measured shift was compared for Ca.", "limits": "There is no silicon channel, gate metal or fixed charge, and the layer was put at the interface by hand. The potentials have no explicit long-range electrostatics. PET-MAD's energies favour large dipoles more than r²SCAN's do, so it probably exaggerates differences between layers. The slab's free faces can set its gap. The melt's height is fixed by an assumed volume for each oxide, which the added thickness mostly repeats.", "note": "This is one small glass. Its step scatters from glass to glass by 0.6 to 1.2 V, depending on the layer, so only the mean of many is a prediction. A state's shares are as the DFT code divides it among the atoms, and another division would give other shares.", "zero_of_the_shifts": "The blank only adds HfO₂ to HfO₂, which should shift nothing, yet its vacuum step lies 0.26 ± 0.05 V from that of the stack with no layer, for an unknown cause. So the zero of these shifts is unsure by about that much, and those from the blank were mostly more negative than the measured ones.", "threshold_shift_of_all_cells_V": {"mean": -0.657, "standard_error": 0.076, "cells": 128, "mean_from_the_stack_with_no_layer": -0.392}, "r2SCAN": {"vacuum_step_hafnia_less_silica_eV": -1.327, "slab_gap_eV": 3.863, "highest_filled_state_shares": {"O": 0.94, "Si": 0.04, "Hf": 0.0, "Ca": 0.02, "B": 0.0}, "lowest_empty_state_shares": {"O": 0.4, "Si": 0.0, "Hf": 0.6, "Ca": 0.0, "B": 0.0}, "threshold_shift_V": -0.299, "largest_force_left_eV_per_angstrom": 3.286, "dopants": {"B": {"effective_coordination_number": 2.92, "oxygen_bond_angstrom": 1.366, "share_of_its_oxygens_on_Si": 0.25, "share_of_its_oxygens_on_Hf": 0.58}, "Ca": {"effective_coordination_number": 4.9, "oxygen_bond_angstrom": 2.332, "share_of_its_oxygens_on_Si": 0.63, "share_of_its_oxygens_on_Hf": 0.47}}, "Si_O_Si_bridges": 42, "oxygens_on_one_Si": 12, "O_O_bonds": 0}, "structure_from_the_learned_potentials": {"cell_angstrom": [10.5, 10.5, 28.0], "elements": "O Si O O O O O O O O O O O Si Si Si O O Si Si O O O O Si Si O Si Si O Si O Si O O O O Si O Si Si O O O Si O O O O O Si O O O O O O O Si O Si O Si O O Si Si Si Si O O O O Hf O O O Hf O O O Hf O O Hf O O Hf Hf O O Hf O O O O Hf O O O O Hf Hf O Hf O Hf Hf O Hf O O O Hf O O Hf O O Hf O O O Hf Hf O Hf O O O O Hf Hf O O Hf O O O O O Hf O O O Ca O B O O Ca Ca O O O B O B O O Ca B", "tags": "100110001110111100110010000011100110110001111101011010011110000111001100121121222111221122211111122121222221211212221121221121112212211221112221111111111111111111", "positions_angstrom": [[7.514, 8.369, 11.652], [8.002, 7.991, 5.94], [7.133, 3.147, 7.311], [7.922, 6.545, 9.288], [1.361, 5.179, 10.63], [8.863, 3.274, 5.403], [6.727, 7.056, 5.553], [1.797, 2.548, 8.39], [0.008, 3.797, 12.625], [4.114, 0.23, 13.954], [3.775, 4.62, 10.294], [3.029, 1.208, 6.476], [1.55, 9.294, 10.744], [7.813, 9.493, 10.539], [9.572, 0.026, 13.829], [3.254, 9.37, 14.306], [7.755, 9.486, 5.278], [6.931, 1.698, 5.054], [4.959, 4.737, 11.356], [2.87, 8.558, 11.287], [6.109, 5.636, 7.686], [7.339, 0.576, 7.414], [9.47, 5.831, 11.351], [2.779, 5.827, 8.292], [5.842, 5.8, 6.099], [6.678, 1.872, 8.181], [9.803, 2.257, 7.859], [6.895, 0.259, 5.856], [5.025, 9.1, 9.307], [10.186, 3.452, 10.047], [10.431, 4.618, 11.164], [10.271, 7.116, 8.071], [10.006, 3.238, 6.54], [1.894, 1.06, 12.233], [4.561, 5.275, 12.904], [5.298, 10.439, 5.858], [6.152, 5.375, 10.518], [7.345, 1.644, 11.28], [10.113, 4.796, 6.986], [2.876, 5.554, 6.692], [8.895, 7.682, 8.73], [6.879, 2.166, 9.777], [8.139, 2.753, 12.145], [4.126, 9.437, 10.65], [9.227, 3.051, 13.328], [10.34, 9.967, 12.473], [8.03, 8.326, 7.525], [4.965, 3.252, 12.081], [1.516, 6.285, 6.107], [6.292, 9.657, 16.051], [0.883, 0.148, 11.384], [4.183, 9.732, 8.024], [6.181, 0.943, 12.147], [0.881, 2.665, 5.891], [4.234, 6.1, 5.968], [9.111, 8.851, 9.791], [3.018, 7.105, 10.642], [6.475, 9.758, 9.617], [2.653, 5.712, 9.898], [3.01, 3.944, 6.498], [10.464, 6.344, 6.647], [6.355, 4.455, 5.284], [4.367, 0.51, 7.062], [8.068, 10.092, 13.626], [0.404, 0.954, 10.04], [6.359, 6.26, 9.154], [2.219, 2.569, 6.81], [7.271, 3.165, 5.698], [0.321, 2.291, 9.138], [5.324, 7.522, 9.177], [9.401, 7.14, 5.641], [5.075, 1.674, 7.964], [0.562, 10.43, 18.066], [9.194, 10.231, 22.518], [4.043, 7.523, 19.256], [4.02, 8.306, 15.257], [5.693, 8.768, 21.124], [9.372, 6.424, 18.558], [2.193, 0.991, 20.938], [2.194, 3.516, 21.126], [7.444, 1.025, 22.894], [5.725, 6.248, 18.814], [2.081, 2.483, 17.139], [8.909, 4.747, 17.474], [7.442, 7.649, 21.414], [3.942, 6.275, 22.886], [0.776, 4.299, 15.601], [6.229, 0.091, 14.144], [2.194, 10.233, 22.519], [3.945, 9.083, 22.946], [9.192, 0.985, 20.935], [9.157, 0.945, 18.664], [7.415, 1.744, 19.308], [10.054, 9.773, 15.143], [9.912, 1.64, 13.913], [7.515, 7.081, 19.212], [7.419, 3.202, 16.071], [3.944, 1.025, 22.889], [2.194, 8.766, 21.127], [5.77, 8.713, 13.274], [5.694, 6.242, 20.933], [4.513, 3.681, 17.315], [3.943, 2.4, 21.419], [9.193, 3.511, 21.13], [5.694, 4.984, 22.515], [7.44, 3.835, 22.944], [3.942, 7.652, 21.416], [0.138, 3.607, 17.477], [7.442, 9.083, 22.941], [2.176, 6.546, 18.8], [3.929, 2.29, 19.242], [0.445, 3.832, 22.944], [0.68, 5.149, 18.593], [5.694, 10.234, 22.518], [9.195, 8.762, 21.126], [0.441, 6.273, 22.894], [0.596, 9.007, 16.627], [5.932, 4.354, 18.499], [9.197, 6.235, 20.933], [2.158, 1.199, 18.651], [2.188, 6.24, 20.936], [3.944, 3.834, 22.944], [5.737, 4.353, 15.858], [4.299, 8.652, 17.236], [0.443, 7.646, 21.42], [2.301, 7.963, 17.321], [5.524, 0.985, 18.832], [0.453, 7.551, 19.378], [0.444, 9.082, 22.946], [7.443, 6.276, 22.886], [0.442, 6.47, 14.36], [2.193, 4.984, 22.517], [7.442, 2.398, 21.42], [0.342, 2.278, 19.208], [8.225, 10.051, 17.564], [0.444, 2.397, 21.418], [5.693, 3.517, 21.124], [3.658, 10.438, 18.147], [9.85, 7.538, 17.024], [6.047, 9.567, 18.322], [5.696, 0.991, 20.937], [9.194, 4.983, 22.518], [0.441, 1.023, 22.89], [3.453, 5.223, 17.988], [2.051, 9.927, 15.243], [5.566, 6.565, 14.785], [2.862, 8.612, 12.898], [6.949, 9.727, 17.244], [8.608, 3.861, 14.573], [5.743, 2.021, 17.192], [1.951, 1.776, 14.491], [4.041, 1.164, 11.726], [3.578, 3.286, 14.11], [7.386, 7.009, 13.56], [9.139, 2.208, 17.11], [6.856, 8.031, 12.864], [5.539, 7.099, 17.05], [0.559, 5.382, 14.944], [8.368, 0.44, 10.934], [6.923, 1.794, 14.878], [9.47, 7.373, 12.812], [4.32, 3.875, 13.23]]}, "structure_after_r2SCAN": {"cell_angstrom": [10.5, 10.5, 28.0], "elements": "O Si O O O O O O O O O O O Si Si Si O O Si Si O O O O Si Si O Si Si O Si O Si O O O O Si O Si Si O O O Si O O O O O Si O O O O O O O Si O Si O Si O O Si Si Si Si O O O O Hf O O O Hf O O O Hf O O Hf O O Hf Hf O O Hf O O O O Hf O O O O Hf Hf O Hf O Hf Hf O Hf O O O Hf O O Hf O O Hf O O O Hf Hf O Hf O O O O Hf Hf O O Hf O O O O O Hf O O O Ca O B O O Ca Ca O O O B O B O O Ca B", "tags": "100110001110111100110010000011100110110001111101011010011110000111001100121121222111221122211111122121222221211212221121221121112212211221112221111111111111111111", "positions_angstrom": [[7.606, 8.53, 11.513], [8.002, 7.991, 5.94], [7.133, 3.147, 7.311], [7.889, 6.586, 9.314], [1.254, 5.452, 10.55], [8.863, 3.274, 5.403], [6.727, 7.056, 5.553], [1.797, 2.548, 8.39], [0.109, 3.895, 12.542], [4.078, 0.486, 13.736], [3.629, 4.588, 10.531], [3.029, 1.208, 6.476], [1.6, 9.349, 10.603], [7.885, 9.629, 10.388], [9.568, 0.177, 13.643], [3.208, 9.634, 14.108], [7.755, 9.486, 5.278], [6.931, 1.698, 5.054], [4.864, 4.91, 11.543], [2.927, 8.648, 11.18], [6.109, 5.636, 7.686], [7.339, 0.576, 7.414], [9.337, 5.834, 11.335], [2.779, 5.827, 8.292], [5.842, 5.8, 6.099], [6.678, 1.872, 8.181], [9.803, 2.257, 7.859], [6.895, 0.259, 5.856], [5.073, 9.156, 9.281], [10.246, 3.53, 10.0], [10.412, 4.724, 11.097], [10.271, 7.116, 8.071], [10.006, 3.238, 6.54], [1.99, 1.167, 12.014], [4.525, 5.646, 12.986], [5.298, 10.439, 5.858], [5.992, 5.463, 10.532], [7.41, 1.769, 11.186], [10.113, 4.796, 6.986], [2.876, 5.554, 6.692], [8.895, 7.682, 8.73], [6.859, 2.3, 9.733], [8.227, 2.863, 12.03], [4.19, 9.547, 10.611], [9.288, 3.185, 13.217], [10.408, 10.086, 12.348], [8.03, 8.326, 7.525], [5.168, 3.538, 12.438], [1.516, 6.285, 6.107], [6.461, 9.736, 15.731], [0.956, 0.208, 11.249], [4.183, 9.732, 8.024], [6.183, 1.128, 11.989], [0.881, 2.665, 5.891], [4.234, 6.1, 5.968], [9.181, 8.926, 9.692], [3.109, 7.184, 10.559], [6.51, 9.851, 9.522], [2.658, 5.763, 9.904], [3.01, 3.944, 6.498], [10.464, 6.344, 6.647], [6.355, 4.455, 5.284], [4.367, 0.51, 7.062], [8.051, 10.418, 13.319], [0.374, 0.979, 9.956], [6.33, 6.284, 9.156], [2.219, 2.569, 6.81], [7.271, 3.165, 5.698], [0.322, 2.337, 9.114], [5.352, 7.587, 9.126], [9.401, 7.14, 5.641], [5.075, 1.674, 7.964], [0.485, 10.527, 17.724], [9.084, 10.296, 22.028], [3.92, 7.528, 18.823], [4.032, 8.633, 15.064], [5.583, 8.833, 20.634], [9.264, 6.485, 18.117], [2.083, 1.056, 20.448], [2.084, 3.581, 20.636], [7.334, 1.09, 22.404], [5.591, 6.12, 18.286], [2.041, 2.614, 16.678], [8.814, 4.796, 17.067], [7.332, 7.714, 20.924], [3.832, 6.34, 22.395], [0.804, 4.52, 15.266], [6.228, 0.322, 13.989], [2.084, 10.298, 22.029], [3.835, 9.148, 22.455], [9.082, 1.05, 20.445], [9.086, 1.04, 18.233], [7.276, 1.92, 18.732], [9.918, 9.809, 14.925], [9.99, 1.775, 13.801], [7.378, 7.02, 18.718], [7.341, 3.517, 15.826], [3.834, 1.09, 22.399], [2.084, 8.831, 20.637], [5.835, 8.906, 13.084], [5.584, 6.307, 20.443], [4.167, 3.767, 16.339], [3.833, 2.465, 20.928], [9.083, 3.576, 20.639], [5.584, 5.05, 22.024], [7.33, 3.9, 22.454], [3.832, 7.716, 20.926], [0.057, 3.677, 17.007], [7.332, 9.148, 22.451], [2.09, 6.512, 18.325], [3.788, 2.355, 18.872], [0.335, 3.897, 22.454], [0.577, 5.17, 18.192], [5.584, 10.299, 22.028], [9.085, 8.827, 20.636], [0.331, 6.338, 22.404], [0.529, 9.045, 16.34], [6.06, 4.432, 17.336], [9.087, 6.3, 20.443], [2.08, 1.315, 18.235], [2.078, 6.304, 20.445], [3.834, 3.9, 22.454], [5.57, 4.436, 14.835], [4.208, 8.737, 17.02], [0.333, 7.711, 20.929], [2.231, 7.959, 16.898], [5.376, 1.179, 18.312], [0.384, 7.615, 18.881], [0.334, 9.147, 22.456], [7.333, 6.341, 22.396], [0.761, 6.662, 13.925], [2.083, 5.048, 22.027], [7.332, 2.463, 20.93], [0.273, 2.392, 18.749], [8.239, 9.977, 17.396], [0.334, 2.462, 20.928], [5.583, 3.582, 20.634], [3.536, 10.514, 17.79], [9.782, 7.544, 16.573], [5.957, 9.724, 17.974], [5.586, 1.056, 20.447], [9.084, 5.048, 22.028], [0.331, 1.088, 22.4], [3.504, 5.229, 17.577], [1.942, 10.144, 14.982], [5.616, 7.012, 14.484], [2.865, 8.751, 12.774], [6.96, 9.766, 16.982], [8.64, 4.048, 14.4], [5.174, 2.101, 16.572], [1.963, 1.97, 14.212], [4.11, 1.504, 11.486], [3.614, 3.662, 14.324], [7.552, 7.334, 13.492], [9.092, 2.286, 16.69], [6.985, 8.289, 12.741], [5.48, 7.201, 16.711], [0.677, 5.587, 14.574], [8.415, 0.585, 10.748], [6.992, 1.937, 14.772], [9.569, 7.54, 12.611], [4.775, 4.28, 13.698]]}, "run_times": ["melt and quench of 2 cells with the learned potential PET-MAD, 64 runs (162 atoms): 2,116 to 6,489 s each on 4 vCPUs (AMD EPYC, Intel Xeon).", "r²SCAN relaxation, 128 runs (162 atoms): 113 to 1,052 s each on 16 vCPUs (AMD EPYC, Intel Xeon).", "HSE06 single point, 4 runs (162 atoms): 430 to 796 s each on 16 vCPUs (AMD EPYC, Intel Xeon)."]}